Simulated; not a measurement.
{"defect": "a vacancy of O", "passivant": "2 F", "place": "6.4 Å into the amorphous InGaZnO₄ from interface 1, amorphous InGaZnO₄ under amorphous Al₂O₃", "stack": "amorphous Al₂O₃ on amorphous InGaZnO₄", "series": ["the passivants of one O vacancy (at O75, a vacancy of O) in a stack of amorphous Al₂O₃ on amorphous InGaZnO₄, by the passivant", "2 F at the O vacancy of amorphous InGaZnO₄ in a stack of amorphous Al₂O₃ on amorphous InGaZnO₄, by its depth at interface 1, amorphous InGaZnO₄ under amorphous Al₂O₃", "2 F, at the vacancy that O75 leaves in a stack of amorphous Al₂O₃ on amorphous InGa₃Zn₂O₈, and in stacks made from the same glass, by the channel's share of In among In and Ga"], "model": "The clean cell has 270 atoms and is 11.0 × 11.0 Å in the plane. It repeats 14 Å of amorphous InGaZnO₄ and 11 Å of amorphous Al₂O₃, with no vacuum. The periodic stack has 14 Å of amorphous InGaZnO₄ and 11 Å of amorphous Al₂O₃, with two abrupt interfaces and no hydrogen. Both glasses were melted and quenched together, with walls to keep their cations from mixing, on the learned potential NEP89, and then annealed on the learned potential PET-MAD, while a restraint kept the layers from polarising along the normal. This one was chosen from 8 that r²SCAN relaxed, by their energies, gaps, built-in fields and odd coordinations. r²SCAN aged it by keeping whichever of 630 local disturbances lowered it, and relaxed its atoms and its period at a fixed area. The disorder of so small a cell leaves a built-in field of about 0.4 V/nm in the amorphous InGaZnO₄, in r²SCAN. It is one model of many possible local structures.", "method": "Plane-wave PAW DFT in our DFT code, with waves that fade out about a cutoff of 510 eV and end at 561, the one k-point (¼, ¼, ¼) and 0.01 eV of Gaussian smearing. The meta-GGA r²SCAN and the screened hybrid HSE06 each relaxed all the atoms, at a fixed lattice. The learned potential PET-MAD, which knows no charge, relaxed 56 starts of the bare defect and 62 with the passivant, and proposed their forms. Rough neutral single points, and then the relaxed states' orbitals, suggested which charges could be stable with the Fermi level between about 0.0 and 2.9 eV on HSE06's scale below. No charge past ±4 was tried, nor past ±2 in a cell that differs from the clean one only by an O atom or an added H. r²SCAN relaxed the likeliest forms, and any that were built by rule, with the charge +2, +1 or 0 when bare and +2, +1 or 0 with the passivant. In each charge that the bare defect or the passivated one held, it also relaxed any new form among the lowest two that another learned potential found from those forms and 32 or more distortions. For the bare and the passivated defect that search had two rounds, whose starts and forms are counted together, repeats included. The second had more and other distortions, and handed up to twice as many forms to r²SCAN. HSE06 relaxed the lowest of them, and further starts. Each charge's lowest state was then solved again with a free spin and a search for lower electronic states. A charge counts only if it stays at the defect, and its periodic images are removed by this study's own solution of Komsa and Pasquarello's model for layered dielectrics. The single points are only of the charges that HSE06 holds. So small a cell can't show a shallow level. A layer's band edges are calculated apart, in the same functional on a k-mesh, and lined up by the potential at its inner atoms. They are the bulk material's, and lack a thin layer's confinement, though a monolayer's are those of the lone sheet. A crystal's have r²SCAN's shift from spin–orbit coupling, which nothing else has, and a glass's lie in the tails of its bands. No energy has vibrations or temperature.", "known_errors": "Against 10 measured activation energies of H₂'s reaction with dangling bonds and of the H's loss, with zero-point terms, HSE06 was 0.35 eV off on average (16% of their size). That missed our marks, but beat predicting no change between like cases. The others' mean misses were: HISS 0.36 eV (17%), r²SCAN 0.39 eV (18%). At the Si and Ge of a channel, its barriers counted from H₂ in the gas were on average 0.33 eV too low (21%), and its energies to free an H atom 0.48 eV too high (18%). Some of the measured barriers count from H₂ dissolved in the oxide, which could move that first error by 0.1 eV (6%) either way. Those are all in Si, SiGe, SiC or SiO₂, and no other material's, passivant's or step's energy was checked. r²SCAN's anharmonic X–H stretches were on average 2.6% from 12 measured ones, some of them on free surfaces. That failed our check, as it did no better between like cases than predicting no change. Against 10 measured levels of dangling bonds at Si and SiC under SiO₂, HSE06 was 0.58 eV off on average (28% of the gap). That failed our check, as it did no better between like cases than predicting no change. On Si its +1/0 levels were on average 0.31 eV too low (28%), and its 0/−1 levels 0.13 eV too high (12%). On SiC those of a C adatom over a second-layer C, which may not be the measured centre, were 2.01 eV too high (62%). Against 46 measured levels of main-group defects in bulk crystals, placed in the middle of such stacks' channels, HSE06 gave a value for 43, and was 0.13 eV off on average (7% of the gap). That missed our marks, but beat predicting no change between like cases. Against 24 measured levels of transition metals placed likewise, HSE06 was 0.18 eV off on average (13% of the gap). That passed our check. Against 9 measured levels in insulators, which are less surely assigned, HSE06 gave a value for 7, and was 0.54 eV off on average (8% of the insulator's calculated gap), mostly too low. That missed our marks, but beat predicting no change between like cases. Against 36 measured valence offsets at insulators, HSE06 was 0.73 eV off on average (36% of their size), mostly too low. That missed our marks, but beat predicting no change between like cases. HSE06's isotropic hyperfine couplings were a median of 22% from 9 measured ones. That missed our marks, but beat predicting no change between like cases. This stack's HSE06 barrier for holes from amorphous InGaZnO₄ into amorphous Al₂O₃, as a mean over its interfaces, is 1.21 eV (127%) under one laboratory's measurement, and has the opposite sign, so which side's band edge is the higher is probably wrong here. A 4×4 k-mesh moved r²SCAN's formation energies of seven defects by up to 0.03 eV (about 1%) in a stack on Si that is 12 Å wide, and a Si vacancy's by 0.18 eV (about 5%) in one of 11 Å. The search for forms had one round unless the method says two, and it can miss a lower one, above all in a glass. After one round, a harder search put some charge over 0.1 eV lower in r²SCAN in 18 of 70 random defects, by 0.55 eV on average (19% of those formation energies) and up to 1.3. After two, a third round did so in 8 of 50 others, by 0.47 eV on average (23% of those formation energies) and up to 1.0. A state with fewer than two unpaired electrons had our DFT code's light search for lower electronic states, and its standard one lowered none of 180 such states. In 139 defects, VASP's r²SCAN levels on the same structures differed by 0.02 eV on average (0.8% of the first layer's HSE06 gap). In 73 cases drawn at random, a wider search from another seed found a passivated form over 0.1 eV lower in r²SCAN for 21, by up to 3.44 eV (74% of its binding energy). In 69 cases, VASP's r²SCAN binding energy on the same structures differed by 0.03 eV on average (0.5%).", "notes": ["The lone interstitial: In HSE06's charge −1 it brings the new bonds Ga6–O258, In21–O75, In23–O237, In30–O237, In33–F271, In36–F271, Zn41–O237, Zn54–O75, Zn56–O224, Zn56–F271 and O82–Al176. Charge +1 is lower in part of the gap, with holes in a new bond between two of the stack's anions beside the F. At the valence edge only the ion is used, since such a glass can trap holes in that way by itself. In HSE06's charge −1 the stack has rebonded well beyond the defect, and an atom over 5 Å away has moved by over 1 Å. Its energy and levels include that rearrangement.", "Where a charge has rebonded, that goes into its binding and reaction energies too.", "In HSE06 the valence band of amorphous Al₂O₃ reaches into the gap of amorphous InGaZnO₄, to 0.45 eV, so a level or a Fermi level under that lies in that band.", "Bare: In HSE06's charge +2 every held start rebonded, so that the defect left the site at which it was made, or spread into the glass. A level to a charge that stayed includes that rearrangement, which needn't be undone when the carrier returns.", "Bare: No vacancy was annealed. An ionic glass can close up around an ionised one, so charge +2 may reach lower forms, which would raise its levels. In two bulk cells of amorphous IGZO, anneals gained 0.5 to 0.9 eV, though much of that may have been the glass's own ageing.", "Bare: A level within about 1 eV of an edge of amorphous InGaZnO₄ may be that of a carrier which the glass traps by itself, beside the defect.", "Bare: At a level outside the gap of amorphous InGaZnO₄, one of the two charges would in time give its carrier to those bands. It stays at the defect here, since this thin cell's gap is wider or its own atoms hold it.", "With the passivant: Other charges were tried only in r²SCAN, which gave none that HSE06 took up. This cell can't show a shallow level."], "conventions": "Edges, levels and orbitals count from each functional's own valence edge of amorphous InGaZnO₄, where that layer comes nearest to the bare defect, though a lone interstitial inside that layer counts from the edge at its own place. A built-in field makes that edge vary with depth, which moves any energy that changes the charge. A binding energy is what it takes to remove the passivant, and a reaction energy is negative where passivation gives energy off. An energy at an edge or at mid-gap has the Fermi level there in amorphous InGaZnO₄, and each defect in its lowest held charge. Atoms keep their numbers in the clean stack, added ones follow those, and z runs across the layers. Each near atom is at its periodic image nearest the defect, so a bond may cross the cell's edge. An IAO charge is an atom's charge in our DFT code's intrinsic atomic orbitals.", "band_edges_eV": {"HSE06": {"amorphous InGaZnO₄": {"valence": 0.0, "conduction": 2.62}, "amorphous Al₂O₃": {"valence": 0.45, "conduction": 5.89}}, "HISS": {"amorphous InGaZnO₄": {"valence": 0.0, "conduction": 3.55}, "amorphous Al₂O₃": {"valence": 0.39, "conduction": 6.9}}, "TASK": {"amorphous InGaZnO₄": {"valence": 0.0, "conduction": 2.47}, "amorphous Al₂O₃": {"valence": 0.36, "conduction": 6.48}}, "r²SCAN": {"amorphous InGaZnO₄": {"valence": 0.0, "conduction": 1.51}, "amorphous Al₂O₃": {"valence": 0.43, "conduction": 4.8}}}, "binding_energy_eV": {"against 2 free F atoms": {"with both in charge 0": {"HSE06": 8.6, "HISS": 9.19, "r²SCAN": 9.22}, "at the valence edge": {"HSE06": 2.66, "r²SCAN": 5.01}, "at mid-gap": {"HSE06": 5.28, "HISS": 5.64, "r²SCAN": 6.52}, "at the conduction edge": {"HSE06": 7.9, "HISS": 9.19, "r²SCAN": 8.03}}}, "reaction_energy_at_mid-gap_eV": {"exchanging atoms with F₂ molecules": {"HSE06": -3.73, "HISS": -4.35, "r²SCAN": -4.8}}, "effect on the gap of amorphous InGaZnO₄": {"bare, it has the charge +2 across the gap, as a fixed charge or an ionised donor; with the passivant, it is neutral across the gap": ["HSE06", "r²SCAN"], "bare, it has a deep level in the gap, with a charge that has rebonded; with the passivant, it is neutral across the gap": ["HISS"]}, "lowest_held_charges_as_the_Fermi_level_rises_through_that_gap": {"bare": {"HSE06": ["+2"], "HISS": ["+2", "0"], "TASK": ["+2", "0"], "r²SCAN": ["+2"]}, "passivated": {"HSE06": ["0"], "HISS": ["0"], "r²SCAN": ["0"]}}, "charge_transition_levels_eV": {"bare": {"+2/+1, which are never the lowest together in HSE06": {"HSE06": 3.53, "HISS": 4.22, "TASK": 3.26}, "+2/0": {"HSE06": 2.97, "HISS": 3.55, "TASK": 2.47, "r²SCAN": 2.11}, "+1/0, which are never the lowest together in HSE06": {"HSE06": 2.41, "HISS": 2.87, "TASK": 1.68}}, "passivated": "No deep level was found."}, "agreement_of_the_functionals": {"spread_of_the_binding_energy_at_mid-gap": "1.24 eV, or 23% of HSE06's binding energy", "all_give_the_reaction_with_the_elements_one_sign": true, "all_give_one_effect_on_the_gap": false}, "bare_at_mid-gap_in_HSE06": [{"charge": "+2", "net_spin_moment_mu_B": 0, "atoms": [{"atom": "Zn56", "bonds_angstrom": {"O206": 1.944, "O241": 1.951, "O237": 2.002, "O224": 2.165}, "bond_angles_degrees": [81.6, 99.6, 107.1, 112.0, 125.4, 130.4], "iao_charge": 1.5, "iao_charge_in_the_clean_stack": 1.51}, {"atom": "Zn50", "bonds_angstrom": {"O195": 1.934, "O258": 1.966, "O224": 1.994, "O243": 2.086}, "bond_angles_degrees": [93.5, 104.7, 105.4, 107.3, 120.1, 121.7], "iao_charge": 1.51, "iao_charge_in_the_clean_stack": 1.53}, {"atom": "In33", "bonds_angstrom": {"O247": 2.066, "O237": 2.086, "O243": 2.114, "O67": 2.252}, "bond_angles_degrees": [83.6, 84.0, 101.0, 101.2, 125.3, 133.4], "iao_charge": 1.1, "iao_charge_in_the_clean_stack": 1.1}, {"atom": "In36", "bonds_angstrom": {"O245": 2.058, "O206": 2.068, "O261": 2.172, "O242": 2.223, "O70": 2.331, "O243": 2.45}, "iao_charge": 1.18, "iao_charge_in_the_clean_stack": 1.18}, {"atom": "Ga17", "bonds_angstrom": {"O64": 1.859, "O95": 1.879, "O131": 1.896, "O243": 1.968}, "bond_angles_degrees": [91.2, 94.1, 101.1, 103.8, 115.0, 151.4], "iao_charge": 1.09, "iao_charge_in_the_clean_stack": 1.06}, {"atom": "O238", "bonds_angstrom": {"Ga19": 1.863, "Ga16": 1.903, "Zn58": 1.996}, "bond_angles_degrees": [99.4, 103.8, 115.4], "iao_charge": -0.89, "iao_charge_in_the_clean_stack": -0.86}, {"atom": "In22", "bonds_angstrom": {"O231": 2.054, "O203": 2.069, "O65": 2.124, "O77": 2.169, "O64": 2.186}, "iao_charge": 1.24, "iao_charge_in_the_clean_stack": 1.23}, {"atom": "O131", "bonds_angstrom": {"Ga19": 1.858, "Ga17": 1.896, "Zn45": 1.92}, "bond_angles_degrees": [101.3, 112.0, 139.9], "iao_charge": -0.95, "iao_charge_in_the_clean_stack": -0.95}], "distances_across_the_defect_angstrom": {"Zn56–In36": 3.19, "Zn56–Zn50": 3.28, "Zn56–In33": 3.34, "In33–In36": 3.42, "Zn50–In33": 3.43, "Zn50–In36": 3.93}, "new_bonds_angstrom": {"Ga4–O247": 2.12, "In36–O243": 2.45, "Zn56–O224": 2.17, "Zn58–O257": 1.99, "Al146–O213": 2.23}, "broken_bonds_angstrom": {"Ga17–O238": 2.36, "In22–O131": 3.23, "In31–O206": 2.72, "In35–O65": 2.93, "In40–O103": 2.79, "Zn58–O243": 4.52, "Zn60–O68": 2.82}, "largest_move_of_a_host_atom_angstrom": {"within 5 Å": 1.5, "beyond": 1.05}, "included_correction_for_periodic_images_eV": 0.16}], "passivated_in_HSE06": [{"charge": "0", "net_spin_moment_mu_B": 0, "atoms": [{"atom": "F271", "bonds_angstrom": {"Zn56": 2.067, "In36": 2.216, "In33": 2.294}, "bond_angles_degrees": [94.9, 98.5, 106.5], "iao_charge": -0.61}, {"atom": "F272", "bonds_angstrom": {"Ga17": 2.042, "In36": 2.228, "In33": 2.366}, "bond_angles_degrees": [100.2, 103.7, 122.7], "iao_charge": -0.51}, {"atom": "Zn56", "bonds_angstrom": {"O241": 1.955, "O206": 1.956, "O237": 1.97, "F271": 2.067}, "bond_angles_degrees": [82.0, 85.5, 109.2, 116.4, 125.5, 127.9], "iao_charge": 1.51, "iao_charge_in_the_clean_stack": 1.51}, {"atom": "Zn50", "bonds_angstrom": {"O195": 1.939, "O258": 1.96, "O224": 2.01, "O243": 2.157}, "bond_angles_degrees": [86.7, 87.0, 104.4, 115.0, 117.6, 146.1], "iao_charge": 1.52, "iao_charge_in_the_clean_stack": 1.53}, {"atom": "In33", "bonds_angstrom": {"O247": 2.05, "O67": 2.147, "O243": 2.156, "O237": 2.174, "F271": 2.294, "F272": 2.366}, "iao_charge": 1.15, "iao_charge_in_the_clean_stack": 1.1}, {"atom": "In36", "bonds_angstrom": {"O245": 2.117, "O206": 2.12, "O261": 2.164, "F271": 2.216, "O242": 2.224, "F272": 2.228, "O70": 2.333}, "iao_charge": 1.23, "iao_charge_in_the_clean_stack": 1.18}, {"atom": "Zn60", "bonds_angstrom": {"O140": 1.955, "O263": 1.965, "O95": 2.024, "O129": 2.185}, "bond_angles_degrees": [80.0, 84.5, 90.3, 90.7, 102.9, 168.0], "iao_charge": 1.52, "iao_charge_in_the_clean_stack": 1.52}, {"atom": "O68", "bonds_angstrom": {"Ga1": 1.836, "Zn52": 1.928, "In37": 2.144}, "bond_angles_degrees": [112.4, 113.7, 113.8], "iao_charge": -0.96, "iao_charge_in_the_clean_stack": -0.97}], "distances_across_the_defect_angstrom": {"Zn50–In33": 3.1, "Zn56–In36": 3.16, "Zn56–In33": 3.31, "In33–In36": 3.61, "Zn56–Zn50": 3.73, "Zn50–In36": 4.31}, "new_bonds_angstrom": {"Ga17–F272": 2.04, "In33–F271": 2.29, "In33–F272": 2.37, "In36–F271": 2.22, "In36–F272": 2.23, "Zn56–F271": 2.07, "O82–Al176": 2.17}, "broken_bonds_angstrom": {"Zn60–O68": 2.64, "O82–Al149": 2.56}, "largest_move_of_a_host_atom_angstrom": {"within 5 Å": 0.49, "beyond": 0.25}, "included_correction_for_periodic_images_eV": 0.0, "near_atoms_angstrom": {"F271": [-0.15, 0.6, 0.61], "F272": [0.26, -1.18, -1.06], "In36": [0.68, -1.38, 1.12], "In33": [0.61, 1.12, -1.48], "O243": [-1.45, 0.55, -1.75], "Zn50": [-2.06, 1.73, -0.04], "Zn56": [1.23, 1.67, 1.72], "O245": [-1.35, -1.96, 1.28], "Ga17": [-1.62, -1.4, -1.84], "O242": [2.52, -1.41, -0.13], "O237": [1.74, 2.33, -0.07], "O206": [1.94, -0.08, 2.23], "O224": [-1.61, 2.31, 1.83], "Ga13": [-3.01, -1.1, 1.22], "O95": [-3.21, -1.4, -0.72], "O247": [1.76, 0.72, -3.13], "O258": [-3.55, 0.72, 0.74], "O261": [0.93, -3.5, 0.74], "O64": [-1.33, -3.22, -1.63], "O67": [0.29, 3.03, -2.41], "O131": [-0.4, -1.72, -3.5], "O70": [0.63, -2.42, 3.21], "In37": [2.23, -3.37, -0.93], "Zn45": [1.34, -1.0, -3.82], "O195": [-2.58, 3.1, -1.31], "O241": [0.84, 3.19, 2.88], "O100": [2.58, -2.41, -2.88], "O129": [-4.09, -2.67, 1.83], "O140": [5.17, -1.38, -0.17], "Zn60": [-4.55, -2.85, -0.3], "O263": [-3.42, -4.44, -0.06], "O68": [4.19, -4.18, -0.66], "Ga1": [4.27, 5.46, 0.58], "Zn52": [5.05, -4.61, -2.33]}}], "higher_forms_with_the_passivant": {"charge 0": {"r²SCAN": [{"eV_higher": 0.28, "net_spin_moment_mu_B": 0, "new_bonds_angstrom": {"Ga6–F272": 2.11, "In33–F271": 2.18, "In36–F271": 2.13, "In39–O117": 2.26, "Zn56–F271": 2.11}, "broken_bonds_angstrom": {"In39–O72": 3.19, "Zn41–O81": 2.51}}, {"eV_higher": 0.49, "net_spin_moment_mu_B": 0, "new_bonds_angstrom": {"In21–F272": 2.26, "In33–F271": 2.25, "In33–F272": 2.18, "In36–F271": 2.11, "Zn50–F272": 1.99, "Zn56–F271": 2.11}}]}}, "charges_tried_and_not_held_with_the_passivant": {"r²SCAN": {"+2": "a hole lay in the stack's own filled states, wholly or in part", "+1": "the charge or a change of bonds went elsewhere in the stack"}}, "run_times": ["r²SCAN relaxation in our DFT code, 56 runs (269 to 271 atoms): 71 to 899 s each on 16 vCPUs (AMD EPYC, Intel Xeon).", "search of the defect's forms with the learned potential PET-MAD, 6 runs (269 to 271 atoms): 310 to 718 s each on 16 vCPUs (AMD EPYC, Intel Xeon).", "r²SCAN single point with a search for lower states in our DFT code, 8 runs (269 to 271 atoms): 135 to 279 s each on 16 vCPUs (AMD EPYC, Intel Xeon).", "r²SCAN rough single points on the proposed forms in our DFT code, 13 runs (269 to 271 atoms): 70 to 291 s each on 16 vCPUs (AMD EPYC, Intel Xeon).", "relaxations with a learned potential, and not DFT, 10 runs (269 to 271 atoms): 10 to 20 s each on one shared H100.", "HSE06 relaxation in our DFT code, 9 runs (269 to 271 atoms): 17 to 38 s each on one H200.", "HSE06 single point with a search for lower states in our DFT code, 6 runs (269 to 271 atoms): 34 to 41 s each on one H200.", "HSE06 single point with a search for lower states in our DFT code, 2 runs (269 atoms): 37 to 42 s each on one H100.", "HISS single point with a search for lower states in our DFT code, 2 runs (269 to 270 atoms): 63 to 70 s each on one H100.", "HISS single point with a search for lower states in our DFT code, 3 runs (269 to 271 atoms): 53 to 96 s each on one H200.", "TASK single point with a search for lower states in our DFT code, 4 runs (269 to 270 atoms): 129 to 299 s each on 16 vCPUs (AMD EPYC).", "HSE06 relaxation in our DFT code, 3 runs (271 atoms): 21 to 40 s each on one H100.", "HSE06 relaxation in our DFT code (271 atoms): 524 s on 16 vCPUs (AMD EPYC)."]}